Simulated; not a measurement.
{"formula": "TiC", "space_group": "Fm-3m", "property": "relaxed structure and ground state", "method": {"name": "OFR2", "program": "VASP 6.6.1", "in_general": "The crystal is relaxed with density functional theory in VASP, a plane-wave PAW code, using OFR2, a meta-GGA functional that takes the density's Laplacian in place of the orbitals' kinetic energy, with spin. DFT starts from a learned potential's guess (PET-MAD or PET-OMat) where that lies near the starting structure, and from the starting structure too where the guess goes far. A few collinear magnetic orders are tried wherever a moment survives, and the relaxation keeps the starting symmetry unless such an order lowers it. All this is at 0 K, for perfectly ordered crystals, without zero-point energy, spin–orbit coupling, a Hubbard U or long-range dispersion forces. VASP gives the energies, forces and stresses, and our own optimiser moves the atoms and the cell, with the stress corrected for the finite cutoff. In our tests 14 of 17 magnets with up to four atoms gave a result, for 4 to 38 core-hours each, and most larger ones hadn't after three hours on 16 CPUs. Its stress missed its energy's slope by enough to move the volumes of elemental H, Mn and Fe by 4 to 5%, and its forces on Zr were noisy by up to 0.08 eV/Å. Two elements that it doesn't take here converged in it to energies that seem too low by over 0.1 eV per atom, and a compound could do the same.", "caveats": ["In our tests this functional took one or more elements, which it isn't run on, to energies that seem too low by over 0.1 eV per atom. A compound could do the same."]}, "structure": {"cell": {"a": 4.318}, "sites": [["Ti", "4a", 0, 0, 0], ["C", "4b", 0.5, 0.5, 0.5]], "relaxed_in": "OFR2", "starting_structure": "a measured one from the Crystallography Open Database", "before_relaxation": {"space_group": "Fm-3m", "cell": {"a": 4.328}, "sites": [["Ti", "4a", 0, 0, 0], ["C", "4b", 0.5, 0.5, 0.5]]}}, "values": {"volume_Å3_per_atom": 10.06, "density_g_per_cm3": 4.94, "formation_energy_eV_per_atom": -1.025, "band_gap_eV": 0.0, "magnetic_order": "none"}, "measured": ["Measured at an unlisted temperature: a = 4.328 Å (Acta Chemica Scandinavica A 32, 89, 1978; COD 9012564). The relaxed volume is 0.7% smaller."], "notes_on_the_results": {"notes": ["Relaxed TiC: space group Fm-3m, 2 atoms in the primitive cell, 10.06 Å³ per atom, 4.94 g/cm³", "Neighbours: Ti has 6 C at 2.16 Å and 12 Ti at 3.05 Å [TiC₆ octahedron]. C has 6 Ti at 2.16 Å.", "Formation energy: −1.025 eV per atom, from hcp Ti (space group P6_3/mmc) and graphite (space group P6_3/mmc).", "Magnetism: no moments. No lower state came from starting with parallel spins.", "Band gap (OFR2): none, so it is a metal. Its electrons could fill whole bands, but these overlap the next by at least 1.19 eV. The density of states at the Fermi level, averaged over about 0.1 eV, is 0.14 per eV per atom."]}, "run_times": {"this_calculation": ["VASP, OFR2 single point, 3 runs (2 atoms, light settings): from 24 s (2,000 k-points) to 29 s (6×6×6 k-mesh, spin-polarised) on 4 vCPUs (AMD EPYC), summing to 80 s.", "The learned potential PET-OMat, finite-difference Hessian to precondition DFT's relaxation, 2 runs (2 atoms): 12 s each on 4 vCPUs.", "VASP, OFR2 relaxation, 2 runs (2 atoms): 35 s (13×13×13 k-mesh, 2 steps) and 98 s (17×17×17 k-mesh, 3 steps) on 4 vCPUs (AMD EPYC).", "VASP, OFR2 single point with band energies (2 atoms, 13×13×13 k-mesh, bands at 177 k-points): 49 s on 4 vCPUs (AMD EPYC).", "Together these used 19 vCPU-minutes."]}}